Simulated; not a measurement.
{"formula": "Ca3Zn2Sn3", "space_group": "Cmcm", "property": "orbital make-up of the electronic states", "method": {"name": "r²SCAN, with Löwdin's projections of the states", "program": "our DFT code", "known_error": "In our tests on 61 crystals, our DFT code and VASP agreed within 0.05 eV on a centre and 1 point on a share nine times in ten, but another choice of orbitals often changes a share by 10 to 60% of itself, and typically moves a centre by 0.1 eV, or by 0.3 for an early metal's d and 0.7 for a metal's p."}, "notes": ["Our DFT code projects the states on free atoms' orbitals, made orthogonal by Löwdin's method, and our own script averages over energy, so counts and shares are approximate.", "A shell's centre is the mean energy of the middle 80% of its filled states, over all its element's atoms, and its marks are the means around their 10% and 90% points. Its count includes its share of the bonds, so a formally empty shell has one too.", "In our tests against measurement (in arXiv:1505.05245 and arXiv:2007.11150), r²SCAN put the d states of Zn and Cd 1.6 to 3.2 eV too high.", "Energies are from the Fermi level, and states are counted down to −17 eV. A shell may have gaps between its marks, so its centre is a mean and needn't be a level. Weight in a distant band can pull a mark far out, and the centre too.", "Densities of states are of both spins, and are converged to about 5%, except beside narrow peaks and in dips. Those at the Fermi level are averaged over about 0.1 eV, so beside a steep edge they take in its tail.", "The rest of the states lies in shells that aren't named, such as most elements' outer s, or in no orbital, as between the atoms. Most metals' empty p shells aren't projected on, so their neighbours' counts and shares take in part of that weight.", "The empty d shell of Ca is projected on for the shares, and not for the counts.", "The d shell of Ca is wide enough to take in part of the neighbours' states, so its weight at the Fermi level can be too high.", "These states are calculated without spin–orbit coupling, which would split Sn 5p."], "values": {"filled_shells": {"Zn 3d": {"electrons_per_atom": 10.0, "centre_eV": -7.83, "lower_mark_eV": -8.1, "upper_mark_eV": -7.6}, "Sn 5s": {"electrons_per_atom": 1.7, "centre_eV": -7.66, "lower_mark_eV": -9.6, "upper_mark_eV": -3.6}, "Sn 5p": {"electrons_per_atom": 4.0, "centre_eV": -2.51, "lower_mark_eV": -5.6, "upper_mark_eV": -0.9}}, "states_at_the_fermi_level_per_eV_per_atom": 0.18, "mean_states_per_eV_per_atom_in_ranges_from_the_fermi_level": {"−1.5 to 0 eV": 0.36, "−0.3 to 0 eV": 0.16, "0 to 0.3 eV": 0.26, "0 to 1.5 eV": 0.51}, "shares_at_the_fermi_level_percent": {"Sn 5p": 39, "Ca 3d": 36, "Sn 5s": 5, "Zn 3d": 1, "the rest": 19}, "states_at_the_fermi_level_per_eV_per_atom_of_its_element": {"Ca 3d": 0.17, "Zn 3d": 0.005, "Sn 5s": 0.024, "Sn 5p": 0.19}}, "structure": {"cell": {"a": 4.716, "b": 11.197, "c": 15.426}, "sites": [["Ca", "4c", 0, 0.1387, 0.25], ["Ca", "8f", 0, 0.4123, 0.1096], ["Zn", "8f", 0, 0.2857, 0.5991], ["Sn", "4c", 0, 0.8417, 0.25], ["Sn", "8f", 0, 0.1192, 0.0387]], "relaxed_in": "r²SCAN", "starting_structure": "a calculated one from the Alexandria database"}, "ground_state": {"method": "r²SCAN", "program": "our DFT code", "energy_above_hull_meV_per_atom": 41, "magnetic_order": "none"}, "notes_on_the_results": {"notes": ["Within 1.5 eV of the Fermi level the density of states, per eV and atom and averaged over about 0.1 eV, is highest (0.69) at −1.35 eV. Within 1.5 eV of the Fermi level it is lowest (0.15) at −0.15 eV."]}, "run_times": {"this_property": ["Our DFT code, r²SCAN single point with density of states, 2 runs (16 atoms, 192 k-points, 1,125-point k-mesh for the density of states): 1.8 min each on 16 vCPUs (Intel Xeon).", "Of these, the runs added for the analysis of the shells (methods run: r²SCAN) used 29 vCPU-minutes.", "Of these, the runs added for the analysis of the Fermi level (methods run: r²SCAN) used 29 vCPU-minutes.", "A calculation may also rest on runs that weren't added for it."]}}